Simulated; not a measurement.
{"material": "amorphous Ta₅₃Ti₂₈Nb₁₁Si₈ oxide", "family": "optical oxide films and glasses", "design": {"base": "Ta", "second": "Si", "second_percent": 8, "third": "Nb", "third_percent": 11, "fourth": "Ti", "fourth_percent": 28}, "nominal_atomic_percent": {"Nb": 3.31, "O": 69.88, "Si": 2.41, "Ta": 15.96, "Ti": 8.43}, "method": "One cell of this glass, which learned potentials quenched from the melt and DFT then relaxed. One cell's values scatter about the glass's. Springs kept the hot anions from pairing. So fast a quench leaves more disorder than a real glass has, and the composition may really crystallise or unmix. VASP then calculated the cells in r²SCAN+rVV10 at one k-point, without spin. A cell counts as relaxed if no force is over 0.15 eV/Å. A learned potential proposes how the ions follow a strain or a field, and directions in which it slides are pinned. That can leave one cell's modulus a fifth too high. The moduli are Voigt's averages, an upper bound. Neighbours are counted within 1.32 times the cation's usual distance to its three nearest anions, and their means are over the cations. The mean bond length averages each kind of bond's median. The formation energy is from the elements' crystals and molecules, whose runs had their own cutoff and k-meshes, with no correction. The electrons' responses are plain r²SCAN's. The spectrum is of independent electrons on a finer mesh, with the empty bands raised by HSE06's shift. Tauc's line is fitted where α is 30,000 to 200,000 per cm, and no gap is given where it ends well below the cells' lowest transitions. The index is at 633 nm, from ε∞ in a finite field, with that spectrum's dispersion.", "check_against_measurements": {"summary": "Against measurements on dense films and bulk glasses of oxides and oxynitrides, this method's mean error, and its root-mean-square error in a change, were: density 1% low and 5% (45 cases); Young's modulus 18% low and 21% (29 cases); index 1% high and 3% (34 cases); dielectric constant κ 3% low and 37% (76 cases); Tauc gap 13% low and 23% (31 cases, and 1 with no value). Over amorphous materials of all sorts, they were 1% high and 2% for 50 bond lengths, and 1% high and 13% for 53 coordination numbers. No formation energy or thermal conductivity was compared.", "properties": {"density": {"bar": "met", "least_change_taken_as_resolved": "12%"}, "Young's modulus": {"bar": "missed, with an error in a change of 21% (23% among films), against a bar of 11% and 64% for predicting no change", "least_change_taken_as_resolved": "26%"}, "refractive index": {"bar": "missed, with an error in a change of 4.1% among films, against a bar of 3.5% and 19% for predicting no change", "least_change_taken_as_resolved": "7%"}, "dielectric constant κ": {"bar": "missed, with an error in a change of 37% (45% among films), against a bar of 15% and 90% for predicting no change", "least_change_taken_as_resolved": "57%"}, "Tauc gap": {"bar": "missed, with an error in a change of 23%, against a bar of 9% and 39% for predicting no change", "least_change_taken_as_resolved": "26%"}, "mean bond length": {"bar": "missed, with an error in a change of 2.7% among films, against a bar of 2% and 22% for predicting no change", "least_change_taken_as_resolved": "4%"}, "mean coordination number": {"bar": "missed, with an error in a change of 13% (15% among films), against a bar of 10% and 69% for predicting no change", "least_change_taken_as_resolved": "17%"}}}, "atoms_in_the_cell": {"Nb": 3, "O": 70, "Si": 2, "Ta": 17, "Ti": 8}, "density_g_per_cm3": 6.162, "youngs_modulus_gpa": 94.853, "mean_coordination": 5.5, "mean_bond_length_angstrom": 1.938, "formation_energy_ev_per_atom": -3.068, "static_dielectric_constant": 22.274, "refractive_index": 2.169, "tauc_gap_ev": 4.299, "bulk_modulus_gpa": 91.272, "shear_modulus_gpa": 35.745, "electronic_dielectric_constant": 4.483, "hse06_gap_between_levels_at_gamma_ev": 4.233, "failures": [], "structure_from_the_learned_potential": {"cubic_cell_side_angstrom": 11.09, "positions_angstrom": {"Nb": [[10.144, 8.674, 11.042], [5.993, 4.131, 0.322], [1.185, 4.874, 3.12]], "O": [[10.719, 8.047, 5.665], [0.888, 7.954, 8.105], [2.99, 5.386, 2.614], [1.249, 2.742, 6.563], [2.774, 2.98, 2.996], [1.132, 5.056, 0.981], [5.298, 3.994, 2.007], [9.477, 5.645, 1.643], [10.386, 4.196, 10.183], [3.868, 3.433, 5.313], [5.339, 2.679, 10.311], [8.043, 1.91, 3.504], [6.906, 8.013, 2.509], [7.031, 10.435, 2.997], [6.884, 0.061, 0.521], [10.231, 8.849, 1.803], [3.842, 8.142, 8.885], [0.243, 1.776, 9.93], [8.143, 8.61, 0.232], [8.73, 2.232, 9.586], [3.08, 7.558, 6.305], [9.554, 4.065, 5.158], [5.42, 1.151, 7.859], [2.547, 0.274, 9.215], [6.85, 7.649, 8.743], [6.481, 8.064, 5.2], [5.937, 3.002, 4.217], [7.604, 4.924, 3.624], [4.975, 1.404, 2.178], [7.637, 10.352, 5.607], [4.355, 5.279, 0.053], [5.786, 8.27, 10.844], [4.758, 9.733, 1.732], [4.999, 10.633, 9.837], [9.2, 6.719, 10.265], [9.013, 10.817, 10.042], [4.005, 8.422, 3.891], [9.555, 8.772, 8.626], [5.478, 0.511, 5.036], [1.263, 4.687, 4.98], [9.651, 11.022, 7.31], [10.947, 3.52, 2.846], [7.234, 10.24, 8.236], [8.121, 1.81, 6.013], [3.43, 2.654, 8.364], [10.216, 3.163, 7.79], [8.883, 7.421, 3.769], [5.38, 6.418, 6.972], [3.06, 11.09, 3.394], [2.647, 5.24, 7.447], [0.994, 1.329, 1.78], [3.087, 1.675, 0.119], [2.4, 10.531, 1.024], [0.358, 6.55, 3.261], [6.978, 5.872, 0.858], [2.873, 7.78, 1.267], [7.078, 4.285, 6.521], [7.445, 2.907, 0.685], [5.082, 9.573, 7.07], [4.767, 5.752, 4.386], [0.298, 7.306, 0.017], [11.009, 5.739, 7.245], [9.53, 1.106, 1.369], [1.319, 9.107, 3.462], [6.882, 5.22, 9.474], [10.539, 1.153, 4.488], [9.522, 9.832, 4.23], [0.325, 10.021, 10.554], [2.269, 6.235, 9.839], [8.579, 6.63, 7.09]], "Si": [[10.213, 2.822, 9.359], [8.857, 10.248, 8.525]], "Ta": [[2.476, 7.077, 8.088], [2.889, 3.527, 6.84], [4.67, 7.356, 5.302], [6.455, 9.398, 1.173], [10.763, 8.325, 3.729], [7.711, 8.985, 4.136], [6.26, 1.161, 3.488], [3.004, 9.319, 2.493], [7.717, 3.419, 4.94], [10.955, 4.139, 6.35], [4.298, 1.333, 9.457], [1.443, 0.452, 10.667], [5.476, 9.056, 8.914], [2.984, 1.327, 2.09], [2.747, 6.067, 0.536], [8.269, 1.258, 0.066], [6.99, 5.827, 7.653]], "Ti": [[10.278, 7.499, 7.306], [4.303, 4.142, 3.594], [10.591, 1.757, 2.775], [6.11, 11.024, 6.713], [9.223, 0.39, 5.598], [7.994, 6.21, 2.517], [10.498, 5.629, 0.162], [7.392, 6.989, 10.454]]}}, "structure_relaxed_by_dft": {"cubic_cell_side_angstrom": 10.981, "positions_angstrom": {"Nb": [[10.034, 8.526, 0.052], [5.834, 4.059, 0.12], [1.188, 4.607, 3.195]], "O": [[10.634, 8.001, 5.706], [0.978, 7.985, 8.157], [2.947, 5.48, 2.647], [1.062, 2.595, 6.612], [2.507, 3.024, 2.814], [1.082, 4.958, 1.136], [5.241, 3.973, 1.968], [9.329, 5.78, 1.866], [9.985, 3.907, 10.78], [3.942, 3.622, 4.951], [5.151, 2.668, 9.977], [8.404, 1.831, 3.746], [6.836, 8.074, 2.466], [7.1, 10.519, 2.71], [6.526, 0.149, 0.229], [9.966, 8.672, 1.903], [3.784, 7.522, 8.814], [0.15, 1.817, 9.744], [8.025, 8.614, 0.162], [8.513, 2.348, 9.359], [3.064, 7.103, 6.245], [9.588, 4.746, 5.135], [5.499, 0.788, 7.696], [2.39, 0.288, 9.062], [6.77, 7.396, 8.729], [6.389, 8.616, 5.231], [6.266, 2.757, 4.608], [7.489, 4.79, 3.599], [4.918, 1.43, 2.41], [7.461, 10.978, 5.212], [4.18, 5.256, 0.083], [5.662, 8.13, 10.769], [4.658, 9.727, 1.809], [4.717, 10.281, 9.565], [9.157, 6.623, 10.297], [8.656, 10.831, 9.641], [3.836, 8.524, 4.004], [9.495, 8.68, 8.568], [5.049, 0.269, 4.914], [1.399, 4.42, 5.081], [9.438, 10.825, 6.981], [10.71, 3.449, 2.917], [7.125, 9.745, 7.794], [9.436, 2.418, 5.971], [3.54, 2.197, 7.709], [10.185, 3.88, 8.189], [8.638, 7.38, 3.906], [5.714, 6.352, 6.662], [2.785, 0.121, 3.357], [2.928, 4.8, 7.474], [0.902, 1.444, 1.454], [3.117, 1.618, 0.014], [2.326, 10.473, 1.002], [0.375, 6.349, 3.438], [6.845, 5.842, 0.922], [2.834, 7.794, 1.241], [7.331, 4.043, 6.6], [7.214, 2.869, 0.634], [4.736, 9.122, 6.946], [5.098, 6.124, 4.112], [0.369, 7.209, 0.209], [0.479, 5.795, 7.149], [9.263, 0.986, 1.213], [1.179, 8.971, 3.401], [6.767, 5.034, 9.502], [10.805, 0.878, 4.118], [9.433, 9.751, 4.307], [0.125, 10.009, 10.554], [1.96, 5.881, 9.74], [8.753, 6.347, 7.294]], "Si": [[10.004, 2.953, 9.473], [8.683, 10.058, 8.221]], "Ta": [[2.236, 6.61, 7.975], [2.822, 3.329, 6.422], [4.664, 7.516, 5.371], [6.282, 9.435, 1.08], [10.599, 8.057, 3.79], [7.655, 9.123, 3.973], [6.221, 1.104, 3.749], [2.855, 9.302, 2.525], [8.082, 3.479, 4.901], [10.79, 4.053, 6.414], [4.159, 1.155, 9.177], [1.309, 0.516, 10.579], [5.241, 8.651, 8.778], [2.991, 1.396, 2.01], [2.578, 6.074, 0.549], [8.03, 1.245, 10.857], [7.097, 5.602, 7.64]], "Ti": [[10.358, 7.436, 7.362], [4.395, 4.587, 3.428], [10.408, 1.667, 2.569], [5.92, 10.574, 6.478], [9.37, 0.604, 5.298], [7.748, 6.214, 2.6], [10.326, 5.543, 0.418], [7.303, 6.939, 10.461]]}}, "run_times": ["melt and quench on the learned potential PET-MAD-S 1.6 (with VASP's single points, to correct its pressure), 6 runs (96 to 103 atoms): 9,249 to 10,541 s each on 4 vCPUs (AMD EPYC).", "r²SCAN+rVV10 relaxation in VASP, 6 runs (96 to 103 atoms): 1,151 to 4,653 s each on 16 vCPUs (AMD EPYC).", "r²SCAN response to a field in VASP, 4 runs (96 to 100 atoms): 1,107 to 2,611 s each on 16 vCPUs (AMD EPYC, Intel Xeon).", "r²SCAN+rVV10 force constants in VASP, 4 runs (96 to 100 atoms): 476 to 704 s each on 16 vCPUs (AMD EPYC, Intel Xeon).", "r²SCAN+rVV10 elastic constants in VASP, 5 runs (96 to 100 atoms): 1,037 to 2,037 s each on 16 vCPUs (AMD EPYC).", "HSE06 levels in VASP, 4 runs (96 to 100 atoms): 189 to 343 s each on 16 vCPUs (AMD EPYC).", "r²SCAN optical spectrum in VASP, 4 runs (96 to 100 atoms): 587 to 1,101 s each on 16 vCPUs (AMD EPYC, Intel Xeon).", "r²SCAN+rVV10 elastic constants in VASP, with no result: 1,720 s on 16 vCPUs (AMD EPYC)."]}